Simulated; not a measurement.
{"formula": "BaAg2Sn2", "space_group": "I4/mmm", "property": "vacancy", "of": {"defect": "Ba vacancy", "charge": 0}, "method": {"name": "r²SCAN supercell, relaxed in a fixed cell", "program": "dft", "known_error": "In 25 pure metals the vacancy's energy was 0.3 eV from the measured one on average and up to 1.1 eV off; no alloy or metallic compound was checked, and of magnetic compounds only two oxides, whose O vacancies were 0.3 and 0.9 eV too high."}, "notes": ["It is in a supercell of 50 atoms that repeats every 10.8 Å.", "In the compound the chemical potential of Ba is at most its element's, and wherever it is lower, the vacancy costs less by as much.", "The values leave out spin–orbit coupling."], "caution": "The crystal's structure or ground state is in some doubt; see the notes after the results.", "structure": {"cell": {"a": 4.85, "c": 11.504}, "sites": [["Ba", "2a", 0, 0, 0], ["Ag", "4d", 0, 0.5, 0.25], ["Sn", "4e", 0, 0, 0.3746]], "relaxed_in": "r²SCAN", "starting_structure": "a measured one from the Crystallography Open Database"}, "values": {"formation_energy_with_its_atom_put_in_its_element_eV": 3.96, "the_same_with_no_atom_moved_eV": 4.01, "element_as": "bcc Ba (space group Im-3m)", "change_of_net_moment_muB": 0.0}, "ground_state": {"method": "r²SCAN", "program": "dft", "energy_above_hull_meV_per_atom": 0, "magnetic_order": "none"}, "notes_on_the_results": {"notes": ["Relaxing moves the nearest atoms: 10 Sn by between 0.11 Å inwards and 0.07 Å outwards; 8 Ag by between 0.07 Å inwards and 0.05 Å outwards.", "A learned potential (PET-OMat) gave DFT its first guess, and found no other low minimum by pushing the atoms around this vacancy.", "The remaining notes are on the crystal's structure and ground state.", "Learned potentials relaxed some other structures of this formula and put them higher, and DFT didn't calculate them, so one may still be lower."]}, "run_times": {"this_property": ["The learned potential PET-OMat, relaxations of a supercell with a vacancy (49 atoms, 1 defect position): 37 s on 16 vCPUs (AMD EPYC).", "r²SCAN relaxation in a fixed cell, 2 runs (12 k-points): 32 s (50 atoms, 4 steps) and 52 s (49 atoms, 6 steps) on 16 vCPUs (AMD EPYC).", "r²SCAN single point, 6 runs: from 27 s (5 atoms, 1,200 k-points) to 3.1 min (50 atoms, 120 k-points) on 16 vCPUs (AMD EPYC), summing to 7.9 min.", "r²SCAN single point (5 atoms, 120 k-points): 12 s on 4 vCPUs (AMD EPYC).", "Together these used 2.7 vCPU-hours.", "Its runs, timed or not, include those on the perfect crystal, but not any shared ones behind its element's energy."]}}